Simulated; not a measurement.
{"material": "Fm-3m Pd(110) on P2₁3 RhSi(110)", "family": "joints between two conductors", "design": {"substrate": "RhSi", "film": "Pd", "fit": 1}, "method": "One abrupt interface between two stoichiometric slabs in vacuum, at 0 K, with the film strained to the substrate. Indices are on the axes of each space group's standard setting. Each crystal was relaxed beforehand in r²SCAN+rVV10 in VASP. The learned potential PET-MAD ranked its faces and endings, and with D3 chose the arrangement, and but for magnetic metals and some other magnets set the film's thinning and inner displacements and each slab's far face, which DFT holds as they are. r²SCAN+rVV10 in our DFT code (PAW, 480 eV, dipole correction) relaxed up to 6 Å on each side of the interface, and the same atoms of each slab alone, for up to three pairs of endings. The values are those of the pair with the highest work of separation less the cost of its two cuts, which is the potential's less what the bare slabs gain in DFT.", "check_against_measurements": {"summary": "The works were compared with published values for 30 pairs. The 6 pairs of solid elements, whose values rest on estimated surface energies, were 0.27 J/m² off (root mean square), but the 24 of a metal on a carbide, nitride or boride, mostly measured as liquid drops and then raised by 28% (the median by which the solid metals' calculated surface energies exceed their liquids' measured surface tensions), were 1.3 J/m² too high on average, and their differences hardly beat predicting none (1.15 against 1.26 J/m²). The work functions of 41 faces, nearly all of elements, were 0.31 eV off, and 0.11 eV too low on average. Works between other compounds, and the distance, are unchecked. About a fifth of the library was added after this comparison: most of its magnets, ordered alloys and semimetals, every crystal of over 24 atoms, and those with Pr, Nd or a noble gas.", "properties": {"work of separation": {"bar": "missed, with an error in a change of 1.18 J/m², against a bar of 0.45 and 1.44 for predicting no change", "least_change_taken_as_resolved": "1.45 J/m²"}, "contact potential": {"bar": "missed, with an error in a change of 0.41 eV, against a bar of 0.30 and 0.82 for predicting no change", "least_change_taken_as_resolved": "0.45 eV"}}}, "warnings": ["Nothing tests how far the two crystals would react in time, or whether this interface could be grown. Other faces, endings or oxygen contents can give very different values."], "caution": "Some of these results are doubtful; see the notes after them.", "substrate": {"formula": "RhSi", "space_group": "P2_13", "lattice_lengths_A": [4.678, 4.678, 4.678], "face": "(110)", "cells_in_the_ending": 1, "outer_planes_before_relaxing": "Si, RhSi at 0.6 Å, Rh at 1.2 Å, Rh at 1.6 Å", "on_the_relaxed_bare_face": "each element's outermost atom lies at a depth of 0.0 Å for Si and 0.5 Å for Rh", "bare_work_function_eV": 5.13}, "film": {"formula": "Pd", "space_group": "Fm-3m", "lattice_lengths_A": [3.897, 3.897, 3.897], "face": "(110)", "cells_in_the_ending": 1, "outer_planes_before_relaxing": "Pd, Pd at 1.4 Å, Pd at 2.8 Å", "note": "The lattice lengths are the unstrained crystal's, and the bare levels the strained film's.", "bare_work_function_eV": 4.96}, "fit": "3 cells of Pd(110) on 1 of RhSi(110), with [1-1-2] along [001], in 30.9 Å² and 59 atoms; the film is strained by −2.0% and −2.0% in the plane and +2.7% along its normal", "values": {"work_of_separation_J_per_m2": 4.19, "shortest_distance_across_A": 2.32, "contact_potential_eV": -0.17}, "standard_errors": {}, "definitions": {"work_of_separation_J_per_m2": "The energy to part the interface into two relaxed slabs, with the film still strained.", "shortest_distance_across_A": "The shortest distance between an atom of the substrate and one of the film.", "contact_potential_eV": "The film's work function less the substrate's, on the bare faces that join."}, "search": ["the learned potential PET-MAD, with D3's dispersion, relaxed 32 placings, and has a work of separation of 4.45 J/m² for this one", "RhSi ends, before relaxing and in one cell of its face, in Si, RhSi at 0.6 Å, Rh at 1.2 Å, Rh at 1.6 Å"], "other_endings": [], "bonding": "shortest distance across 2.32 Å (Pd–Si, the film's atom first); contacts within 1.17 times their covalent radii and 0.7 Å of both atoms' shortest: Pd–Si 32.3 per nm² at 2.32–2.88 Å, Pd–Rh 22.6 per nm² at 2.58–3.00 Å", "structure": {"cell_A": [[4.678, 0.0, 0.0], [0.0, 6.615, 0.0], [0.0, 0.0, 38.4]], "symbols": "Si Rh Si Rh Rh Rh Si Si Si Rh Si Rh Rh Rh Si Si Si Rh Si Rh Rh Rh Si Si Si Rh Si Rh Rh Rh Si Si Pd Pd Pd Pd Pd Pd Pd Pd Pd Pd Pd Pd Pd Pd Pd Pd Pd Pd Pd Pd Pd Pd Pd Pd Pd Pd Pd", "substrate_atoms": 32, "positions_from_the_learned_potential_A": [[2.81, 6.53, 6.81], [0.49, 5.92, 7.34], [1.81, 3.9, 7.42], [4.11, 3.37, 8.03], [1.85, 1.65, 8.21], [2.77, 5.67, 9.03], [4.24, 1.1, 8.75], [0.4, 4.98, 9.55], [2.75, 3.29, 9.97], [0.47, 2.64, 10.59], [1.88, 0.62, 10.58], [4.22, 6.61, 11.24], [1.88, 4.95, 11.61], [2.79, 2.29, 12.21], [4.25, 4.35, 12.21], [0.43, 1.65, 12.82], [2.77, 0.0, 13.26], [0.45, 5.97, 13.87], [1.91, 3.92, 13.87], [4.22, 3.3, 14.5], [1.87, 1.67, 14.87], [2.81, 5.62, 15.46], [4.27, 1.04, 15.53], [0.4, 4.95, 16.12], [2.76, 3.23, 16.6], [0.37, 2.69, 17.19], [1.94, 0.62, 17.12], [4.29, 6.59, 17.73], [1.89, 4.93, 18.0], [2.62, 2.18, 18.77], [4.24, 4.25, 19.13], [1.25, 0.23, 19.54], [3.32, 6.44, 31.59], [0.99, 6.45, 30.26], [3.32, 6.45, 28.82], [0.98, 6.45, 27.41], [3.32, 6.45, 26.03], [0.98, 6.45, 24.63], [3.32, 6.45, 23.22], [0.99, 6.47, 21.84], [3.43, 6.37, 20.29], [0.21, 2.03, 31.59], [2.54, 2.04, 30.26], [0.2, 2.04, 28.82], [2.54, 2.04, 27.41], [0.2, 2.04, 26.03], [2.54, 2.03, 24.6], [0.2, 2.04, 23.2], [2.56, 2.01, 21.76], [0.18, 2.14, 20.27], [1.77, 4.24, 31.59], [4.1, 4.24, 30.26], [1.76, 4.24, 28.82], [4.1, 4.24, 27.41], [1.76, 4.24, 26.03], [4.1, 4.24, 24.62], [1.76, 4.23, 23.24], [4.08, 4.24, 21.83], [1.73, 4.27, 20.49]], "relaxed_positions_A": [[2.81, 6.53, 6.81], [0.49, 5.92, 7.34], [1.81, 3.9, 7.42], [4.11, 3.37, 8.03], [1.85, 1.65, 8.21], [2.77, 5.67, 9.03], [4.24, 1.1, 8.75], [0.4, 4.98, 9.55], [2.75, 3.29, 9.97], [0.47, 2.64, 10.59], [1.88, 0.62, 10.58], [4.22, 6.61, 11.24], [1.88, 4.95, 11.61], [2.79, 2.29, 12.21], [4.25, 4.35, 12.21], [0.43, 1.65, 12.82], [2.77, 0.0, 13.26], [0.45, 5.97, 13.87], [1.91, 3.92, 13.87], [4.22, 3.29, 14.51], [1.87, 1.66, 14.88], [2.81, 5.61, 15.49], [4.27, 1.04, 15.55], [0.41, 4.94, 16.13], [2.76, 3.24, 16.6], [0.38, 2.69, 17.2], [1.95, 0.61, 17.14], [4.31, 6.56, 17.74], [1.89, 4.93, 18.04], [2.61, 2.2, 18.79], [4.24, 4.28, 19.13], [1.21, 0.25, 19.57], [3.33, 6.48, 31.65], [0.99, 6.48, 30.32], [3.32, 6.49, 28.89], [0.98, 6.48, 27.47], [3.32, 6.48, 26.09], [0.98, 6.49, 24.68], [3.33, 6.49, 23.27], [0.99, 6.52, 21.88], [3.42, 6.41, 20.31], [0.21, 2.07, 31.65], [2.55, 2.07, 30.32], [0.21, 2.08, 28.89], [2.54, 2.07, 27.47], [0.2, 2.07, 26.09], [2.54, 2.07, 24.66], [0.2, 2.09, 23.24], [2.56, 2.05, 21.79], [0.18, 2.19, 20.29], [1.77, 4.28, 31.65], [4.1, 4.28, 30.32], [1.77, 4.28, 28.89], [4.1, 4.28, 27.47], [1.76, 4.28, 26.09], [4.11, 4.28, 24.67], [1.77, 4.27, 23.28], [4.08, 4.28, 21.87], [1.73, 4.32, 20.54]], "largest_force_eV_per_A": 0.019}, "notes_on_the_results": {"warnings": ["The joined cell has rearranged, moving an atom of Si in RhSi by 1.6 Å, and another search could end elsewhere."]}, "run_times": ["structure search with the learned potential PET-MAD and D3 (59 atoms): 102 s on 16 vCPUs (Intel Xeon).", "r²SCAN+rVV10 relaxation of a slab in our DFT code, 3 runs (27 to 59 atoms): 41 to 186 s each on 16 vCPUs (AMD EPYC).", "r²SCAN+rVV10 single point of a slab in our DFT code, 3 runs (27 to 59 atoms): 34 to 392 s each on 16 vCPUs (AMD EPYC, Intel Xeon)."]}